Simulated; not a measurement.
{"formula": "WSe2", "space_group": "P6_3/mmc", "property": "a dopant's or impurity's charge states, levels and formation energy", "of": {"defect": "interstitial Au"}, "series": ["Guests between the atoms in WSe2 (P6_3/mmc)", "Au between the atoms in different crystals"], "results": {"r²SCAN+rVV10": {"method": {"name": "r²SCAN+rVV10 supercell at one k-point, searched from several starting structures in PBEsol, corrected for its size, and set against HSE06's band edges, with the energies of the states that are stable or nearly so from a larger supercell of 114 atoms at four k-points", "program": "VASP 6.6.1 for the supercells and the alignment of the band edges, and our DFT code for the host's permittivities, gap in HSE06 and competing phases, with our own scripts for the search, the relaxations and the size correction", "known_error": "As it's run here, against 10 measured levels of interstitials (all in Si or Ge), this method was 0.08 eV off on average, or 7% of the gap (18% at worst), where guessing mid-gap is 27% off. Any that it didn't find in the gap (2) count as at its edge. That passed our mark. As it's run here, against 33 measured levels of 4d and 5d metals on a site (21 in Si or Ge), this method was 0.18 eV off on average, or 14% of the gap (35% at worst), and mostly too high, where guessing mid-gap is 26% off. Any that it didn't find in the gap (5) count as at its edge. That passed our mark. The tests of the method as it's run here weren't blind: the calculation, and our rules for which values count, were refined after results on those cases had been seen, though nothing was fitted to them. Formation energies were checked only for 8 interstitial 3d metals in Si, and were 0.43 eV (16%) from measured ones on average, and mostly too low.", "formation_energies": "They are VASP's, all raised by 0.01 eV, which is our DFT code's difference from it on single points at a charge of +1, each with its own elements. That is because VASP's PAW files here are lighter."}, "values": {"host_band_gap_in_HSE06_eV": 1.5, "stable_charges": [1, 0, -1], "transition_levels": [{"charges": "+1/0", "above_valence_band_eV": 1.05, "below_conduction_band_eV": 0.45}, {"charges": "0/-1", "above_valence_band_eV": 1.2, "below_conduction_band_eV": 0.31}], "formation_energy_with_fermi_level_at_valence_band_top_eV": {"+1": 2.21, "0": 3.26, "-1": 4.46}, "formation_energy_with_fermi_level_in_mid_gap_eV": 2.96, "growth_for_these_energies": {"favours_the_defect": "most", "chemical_potentials_from_elements_at_0_K_eV": {"Au": 0.0}, "in_equilibrium_with": ["elemental Au"]}, "unpaired_electrons": {"+1": 0, "0": 1, "-1": 0}, "capture_of_a_carrier": {"check_of_the_relaxation_energy": {"method": "r²SCAN+rVV10 in VASP, on its own structures, corrected for each cell's size", "in_the_first_supercell_at_one_k_point_eV": 0.16, "in_114_atoms_with_four_k_points_eV": 0.18}, "charge_before": 0, "captures": "hole", "zero_phonon_line_eV": 1.05, "relaxation_energy_eV": 0.16, "mean_phonon_energy_meV": null, "huang_rhys_factor": null, "classical_barrier_to_nonradiative_capture_eV": null, "emission_peak_if_radiative_eV": 0.9, "emission_width_at_300_K_eV": null}}, "bader_charges": {"method": "Bader's partition of r²SCAN+rVV10's density in our DFT code, on VASP's structures and spins, in units of e. They are usually much smaller than formal charges.", "by_the_cell's_charge": {"+1": {"guest": 0.04, "nearest_neighbours": [{"element": "Se", "count": 4, "mean_charge": -0.53, "in_the_perfect_crystal": -0.59}]}, "0": {"guest": 0.05, "nearest_neighbours": [{"element": "Se", "count": 6, "mean_charge": -0.56, "in_the_perfect_crystal": -0.59}]}, "−1": {"guest": -0.1, "nearest_neighbours": [{"element": "Se", "count": 6, "mean_charge": -0.56, "in_the_perfect_crystal": -0.59}]}}}, "second_code": {"method": "Our DFT code repeated the stable states in r²SCAN+rVV10 as single points on VASP's structures and spins, with its own PAW files and its own energies of the elements. It then searched each for a lower electronic state, with the spin free and the atoms held. The structures, the band edges, any change in a larger supercell and any hydrogen-like estimate are taken from the first calculation, so those aren't checked.", "levels_above_valence_band": {"(+1/0)": {"VASP_eV": 1.05, "dft_eV": 1.06, "difference_as_percent_of_the_gap": 0.2}, "(0/−1)": {"VASP_eV": 1.2, "dft_eV": 1.21, "difference_as_percent_of_the_gap": 1.0}}, "formation_energy_from_the_elements_in_mid_gap": {"VASP_eV": 2.94, "dft_eV": 2.96, "difference_as_percent": 0.5}, "search_by_charge": {"+1": "It found no state more than 0.05 eV lower.", "0": "It found no state more than 0.05 eV lower.", "−1": "It found no state more than 0.05 eV lower."}}, "g0w0": {"method": "Our DFT code ran G₀W₀ from r²SCAN, without spin–orbit coupling, on the host's own cell, with a k-mesh of 5×5×2, and on the defect's closed shells, with the supercell's 54 sites and one k-point. A closed shell's quasiparticle gives the level with the atoms held, and our own code corrects that for the cell's size, taking its charge as a point. It also adds the change that treating the layers as dielectric slabs makes to r²SCAN+rVV10's level in that cell. VASP's energy of the relaxation that follows is added where an electron leaves, and subtracted where one arrives. A level that takes several electrons at once is the mean of its steps. These levels weren't converged in the cell's size or checked against measurements, and a d or f level can depend strongly on the functional from which G₀W₀ starts.", "host's_gap_eV": 1.48, "levels": {"(+1/0)": {"r²SCAN+rVV10's_level_as_percent_of_HSE06's_gap": 70, "G₀W₀'s_level_above_its_valence_band_eV": 1.09, "as_percent_of_its_gap": 74, "steps": [{"from_charge": 1, "to_charge": 0, "G₀W₀'s_level_with_the_atoms_held_eV": 1.52, "r²SCAN+rVV10's_relaxation_energy_eV": 0.42, "change_in_a_larger_supercell_eV": -0.01}]}, "(0/−1)": {"r²SCAN+rVV10's_level_as_percent_of_HSE06's_gap": 80, "G₀W₀'s_level_above_its_valence_band_eV": 1.28, "as_percent_of_its_gap": 87, "steps": [{"from_charge": -1, "to_charge": 0, "G₀W₀'s_level_with_the_atoms_held_eV": 1.28, "r²SCAN+rVV10's_relaxation_energy_eV": 0.03, "change_in_a_larger_supercell_eV": -0.03}]}}}}, "HSE06": {"method": {"name": "HSE06 supercell at one k-point, with the atoms relaxed from where r²SCAN+rVV10 left them after a search in PBEsol, and corrected for its size, with r²SCAN+rVV10's changes of energy in a larger supercell of 114 atoms at four k-points", "program": "Our DFT code, after the semilocal runs in VASP 6.6.1, with our own scripts for the search, the relaxations and the size correction", "known_error": "As it's run here, against 9 measured levels of interstitials (all in Si or Ge), this method was 0.13 eV off on average, or 12% of the gap (28% at worst), where guessing mid-gap is 26% off. Any that it didn't find in the gap (2) count as at its edge. That missed our pass mark, since it lacked over a fifth of the levels. It gave no value for 1 more. As it's run here, against 33 measured levels of 4d and 5d metals on a site (21 in Si or Ge), this method was 0.12 eV off on average, or 10% of the gap (32% at worst), and mostly too high, where guessing mid-gap is 26% off. Any that it didn't find in the gap (6) count as at its edge. That passed our mark. The tests of the method as it's run here weren't blind: the calculation, and our rules for which values count, were refined after results on those cases had been seen, though nothing was fitted to them."}, "values": {"host_band_gap_eV": 1.51, "stable_charges": [1, 0, -1], "transition_levels": [{"charges": "+1/0", "above_valence_band_eV": 1.18, "below_conduction_band_eV": 0.34}, {"charges": "0/-1", "above_valence_band_eV": 1.29, "below_conduction_band_eV": 0.22}], "capture_of_a_carrier": {"check_of_the_relaxation_energy": {"method": "r²SCAN+rVV10 in VASP, on its own structures, corrected for each cell's size", "in_the_first_supercell_at_one_k_point_eV": 0.16, "in_114_atoms_with_four_k_points_eV": 0.18}, "charge_before": 0, "captures": "hole", "zero_phonon_line_eV": 1.18, "relaxation_energy_eV": 0.2, "mean_phonon_energy_meV": null, "huang_rhys_factor": null, "classical_barrier_to_nonradiative_capture_eV": null, "emission_peak_if_radiative_eV": 0.97, "emission_width_at_300_K_eV": null}}}, "DD-RSH-CAM": {"method": {"name": "DD-RSH-CAM supercell at one k-point, with the atoms relaxed from where r²SCAN+rVV10 left them after a search in PBEsol, and corrected for its size, with r²SCAN+rVV10's changes of energy in a larger supercell of 114 atoms at four k-points", "program": "Our DFT code, after the semilocal runs in VASP 6.6.1, with our own scripts for the search, the relaxations and the size correction", "known_error": "As it's run here, against 9 measured levels of interstitials (all in Si or Ge), this method was 0.23 eV off on average, or 20% of the gap (54% at worst), and mostly too high, where guessing mid-gap is 26% off. Any that it didn't find in the gap (2) count as at its edge. That missed our pass mark, since it lacked over a fifth of the levels. It gave no value for 1 more. As it's run here, against 31 measured levels of 4d and 5d metals on a site (21 in Si or Ge), this method was 0.17 eV off on average, or 13% of the gap (32% at worst), and mostly too high, where guessing mid-gap is 25% off. Any that it didn't find in the gap (6) count as at its edge. That passed our mark. It gave no value for 2 more. The tests of the method as it's run here weren't blind: the calculation, and our rules for which values count, were refined after results on those cases had been seen, though nothing was fitted to them."}, "values": {"host_band_gap_eV": 1.51, "stable_charges": [1, 0, -1], "transition_levels": [{"charges": "+1/0", "above_valence_band_eV": 1.07, "below_conduction_band_eV": 0.44}, {"charges": "0/-1", "above_valence_band_eV": 1.3, "below_conduction_band_eV": 0.21}], "capture_of_a_carrier": {"check_of_the_relaxation_energy": {"method": "r²SCAN+rVV10 in VASP, on its own structures, corrected for each cell's size", "in_the_first_supercell_at_one_k_point_eV": 0.16, "in_114_atoms_with_four_k_points_eV": 0.18}, "charge_before": 0, "captures": "hole", "zero_phonon_line_eV": 1.07, "relaxation_energy_eV": 0.08, "mean_phonon_energy_meV": null, "huang_rhys_factor": null, "classical_barrier_to_nonradiative_capture_eV": null, "emission_peak_if_radiative_eV": 0.99, "emission_width_at_300_K_eV": 0.15}}}}, "agreement": "The functionals r²SCAN+rVV10, HSE06 and DD-RSH-CAM agree that this defect can turn positive (a donor level) or negative (an acceptor level), and that it is stable at a charge of +1, 0 and −1. A level counts here however deep it is, and needn't dope the crystal. Of the levels that can be compared, (+1/0) differs most: r²SCAN+rVV10, HSE06 and DD-RSH-CAM put it 70%, 78% and 71% of the way up their gaps, and differ by 8% of the gap. These results aren't independent: the hybrids start from r²SCAN+rVV10's structures and spins, or from each other's, and try no other charge, and r²SCAN+rVV10 takes HSE06's band edges.", "formation_energy_from_the_elements_in_mid_gap": {"about": "The guest comes from its element at 0 K, and any atom that it replaces returns to its own, so no compound limits their chemical potentials. The Fermi level is in the middle of HSE06's gap, and each method has its own lowest charge there. The elements have r²SCAN's structures and magnetic orders in each method, but for weak moments and moves worth under 0.05 eV, and any change that r²SCAN found in a larger supercell is added in each. Unless it's noted otherwise, the r²SCAN and rev-vdW-DF2 values are VASP's, shifted by our DFT code's difference from it on single points in r²SCAN. The HSE06 value comes from the same code and supercells as its levels, with no dispersion forces. The rev-vdW-DF2 value comes from single points in VASP on r²SCAN's structures and spins, at each charge within 0.5 eV of the lowest in r²SCAN. HSE06's and rev-vdW-DF2's formation energies haven't been checked against measurements.", "r²SCAN+rVV10": {"program": "VASP, shifted towards our DFT code", "charge": 1, "energy_eV": 2.96}, "HSE06": {"program": "our DFT code", "charge": 1, "energy_eV": 2.94, "by_charge_with_fermi_level_at_valence_band_top_eV": {"+1": 2.18, "0": 3.36, "−1": 4.65}}, "rev-vdW-DF2": {"program": "VASP, shifted towards our DFT code", "charge": 1, "energy_eV": 2.92}, "agreement": {"on_the_sign": "they agree", "spread_eV": 0.04, "spread_as_percent_of_the_mean_size": 1}}, "explaining_quantities": {"about": "These are for the first supercell, and the charges that came out stable, except those whose energy is only an estimate. Each functional relaxes from the last one's structure, and stops once it's predicted to gain under 8 meV more (16 in r²SCAN, after its first step), so distances may be a few hundredths of an Å off its own minimum, or still the last one's. One k-point can split bonds that should be equal, by as much as 6% for a soft centre in a narrow gap, and so a splitting of that size doesn't show a real distortion. A guest's move off its site may be false too. Orbitals are Kohn–Sham ones at the supercell's one k-point, which misses the band edges, and count from that functional's own valence-band top with no correction for the cell's charge, so they aren't transition levels. The nearest atoms needn't all be bonded.", "host_band_edges_on_r²SCAN+rVV10's_structure_with_the_mean_potentials_aligned": {"r²SCAN+rVV10": {"valence_band_top_eV": 0.0, "conduction_band_bottom_eV": 1.12}, "HSE06": {"valence_band_top_eV": -0.2, "conduction_band_bottom_eV": 1.3}}, "host_static_permittivity_in_r²SCAN_principal_values": [6.3, 14.6, 14.6], "r²SCAN+rVV10": {"moments_and_shares": "within VASP's atomic spheres", "by_charge": {"+1": {"nearest_atoms_Å": {"Se": [2.32, 2.5, 2.52, 2.52]}, "largest_move_of_a_host_atom_Å": 0.31, "the_cell's_moment_μB": 0, "highest_filled_orbital": {"eV": -0.22, "percent_on_the_guest": 1}, "lowest_empty_orbital": {"eV": 1.4, "percent_on_the_guest": 2}}, "0": {"nearest_atoms_Å": {"Se": [2.63, 2.63, 2.63, 2.63, 2.64, 2.64]}, "largest_move_of_a_host_atom_Å": 0.15, "the_cell's_moment_μB": 1, "moment_on_the_guest_μB": 0.13, "highest_filled_orbital": {"eV": 0.81, "percent_on_the_guest": 15}, "lowest_empty_orbital": {"eV": 0.96, "percent_on_the_guest": 14}}, "-1": {"nearest_atoms_Å": {"Se": [2.63, 2.64, 2.65, 2.65, 2.65, 2.66]}, "largest_move_of_a_host_atom_Å": 0.18, "the_cell's_moment_μB": 0, "highest_filled_orbital": {"eV": 0.87, "percent_on_the_guest": 15}, "lowest_empty_orbital": {"eV": 1.43, "percent_on_the_guest": 0}}}}, "HSE06": {"moments_and_shares": "Hirshfeld's and Voronoi's, in our DFT code", "by_charge": {"+1": {"nearest_atoms_Å": {"Se": [2.32, 2.51, 2.52, 2.52]}, "largest_move_of_a_host_atom_Å": 0.3, "the_cell's_moment_μB": 0, "highest_filled_orbital": {"eV": -0.24, "percent_on_the_guest": 1}, "lowest_empty_orbital": {"eV": 1.82, "percent_on_the_guest": 2}}, "0": {"nearest_atoms_Å": {"Se": [2.64, 2.64, 2.64, 2.64, 2.65, 2.65]}, "largest_move_of_a_host_atom_Å": 0.16, "the_cell's_moment_μB": 1, "moment_on_the_guest_μB": 0.16, "highest_filled_orbital": {"eV": 0.96, "percent_on_the_guest": 16}, "lowest_empty_orbital": {"eV": 1.38, "percent_on_the_guest": 15}}, "-1": {"nearest_atoms_Å": {"Se": [2.64, 2.64, 2.65, 2.66, 2.66, 2.66]}, "largest_move_of_a_host_atom_Å": 0.19, "the_cell's_moment_μB": 0, "highest_filled_orbital": {"eV": 1.05, "percent_on_the_guest": 16}, "lowest_empty_orbital": {"eV": 1.86, "percent_on_the_guest": 1}}}}, "DD-RSH-CAM": {"moments_and_shares": "Hirshfeld's and Voronoi's, in our DFT code", "by_charge": {"+1": {"nearest_atoms_Å": {"Se": [2.33, 2.51, 2.53, 2.53]}, "largest_move_of_a_host_atom_Å": 0.31, "the_cell's_moment_μB": 0, "highest_filled_orbital": {"eV": -0.22, "percent_on_the_guest": 1}, "lowest_empty_orbital": {"eV": 1.83, "percent_on_the_guest": 2}}, "0": {"nearest_atoms_Å": {"Se": [2.64, 2.64, 2.65, 2.65, 2.65, 2.65]}, "largest_move_of_a_host_atom_Å": 0.16, "the_cell's_moment_μB": 1, "moment_on_the_guest_μB": 0.14, "highest_filled_orbital": {"eV": 0.95, "percent_on_the_guest": 15}, "lowest_empty_orbital": {"eV": 1.42, "percent_on_the_guest": 14}}, "-1": {"nearest_atoms_Å": {"Se": [2.64, 2.65, 2.65, 2.66, 2.66, 2.66]}, "largest_move_of_a_host_atom_Å": 0.19, "the_cell's_moment_μB": 0, "highest_filled_orbital": {"eV": 1.02, "percent_on_the_guest": 15}, "lowest_empty_orbital": {"eV": 1.85, "percent_on_the_guest": 1}}}}}, "structure": {"host": {"relaxed_in": "r²SCAN+rVV10", "relaxed_by": "our DFT code", "cell": {"a": 3.3, "c": 13.151}, "sites": [["W", "2c", "1/3", "2/3", 0.25], ["Se", "4f", "1/3", "2/3", 0.6234]], "starting_structure": "a measured one from the Crystallography Open Database"}, "defect_in_r²SCAN+rVV10": {"supercell_vectors_Å": [[9.9, 0.0, 0.0], [4.95, 8.574, 0.0], [0.0, 0.0, 13.151]], "the_16_nearest_atoms_from_the_guest_by_charge_Å": {"+1": [["Se", 0.02, 0.01, -2.32], ["Se", -1.8, -1.04, 1.39], ["Se", 0.03, 2.1, 1.38], ["Se", 1.84, -1.03, 1.38], ["W", 0.01, 0.0, 2.95], ["Se", -3.27, 0.0, -2.08], ["Se", -1.64, -2.84, -2.08], ["Se", -1.63, 2.86, -2.08], ["Se", 1.67, -2.85, -2.08], ["Se", 1.66, 2.86, -2.08], ["Se", 3.31, 0.0, -2.08], ["Se", -3.28, 1.92, 1.37], ["Se", 0.02, -3.81, 1.37], ["Se", 3.33, 1.92, 1.37], ["W", -1.69, -0.98, -3.79], ["W", 0.02, 1.99, -3.79]], "0": [["Se", 0.0, -1.94, 1.77], ["Se", 0.0, 1.94, -1.77], ["Se", -1.69, 0.98, 1.77], ["Se", 1.69, -0.98, -1.77], ["Se", 1.69, 0.98, 1.77], ["Se", -1.69, -0.98, -1.77], ["W", 1.66, -0.95, 3.39], ["W", 0.0, 1.91, 3.39], ["W", -1.66, 0.95, -3.39], ["W", 0.0, -1.91, -3.39], ["W", -1.66, -0.96, 3.4], ["W", 1.66, 0.96, -3.4], ["Se", 3.29, -1.89, 1.7], ["Se", -3.29, -1.9, 1.7], ["Se", -3.29, 1.89, -1.7], ["Se", 3.29, 1.9, -1.7]], "-1": [["Se", 0.0, -1.94, 1.79], ["Se", 0.01, 1.94, -1.79], ["Se", -1.68, 0.98, 1.79], ["Se", 1.69, -0.97, -1.79], ["Se", -1.69, -0.98, -1.79], ["Se", 1.7, 0.98, 1.79], ["W", -1.65, 0.95, -3.42], ["W", 1.66, -0.94, 3.42], ["W", 0.01, 1.91, 3.42], ["W", 0.0, -1.91, -3.42], ["W", -1.65, -0.95, 3.43], ["W", 1.66, 0.95, -3.43], ["Se", -3.29, 1.9, -1.74], ["Se", -3.29, -1.9, 1.74], ["Se", 3.3, -1.9, 1.74], ["Se", 0.0, -3.81, -1.74]]}}}, "notes": {"on all the methods": ["Charges from +3 to −1 were calculated, in a supercell of 54 atoms whose images lie 9.9 Å apart. There, at one mean-value k-point, away from Γ, VASP relaxed 43 defect structures with PBEsol, and then, with r²SCAN+rVV10, the best at each charge that the defect held. A relaxation stops, often at its first step in the second functional, once it is predicted to gain under 4 meV more in the first or 8 meV in the second (16 after its first step), and that gain is counted. One that runs out of steps may have up to 50 meV left. The size correction (after Kumagai and Oba) uses a static permittivity of 6.4 to 14.6 by axis. That correction takes the crystal as uniform, and served for the search's comparisons of sites, structures and spins in PBEsol and r²SCAN+rVV10, and for relaxation energies. For the formation energies and levels it was then replaced, in each functional and supercell, by a like correction for a Gaussian charge in a stack of dielectric slabs, one for each layer, with 0.7 Å of vacuum between them and the same overall permittivities. That includes a dipole across the nearest gap between layers, whose size was matched to the far atoms' potentials. None of the tests against measurements used the slabs. Of the structures in PBEsol, 28 began from random places, at charges of +1, 0 and −1. Where PBEsol left other forms near the best there, the lowest few were relaxed in r²SCAN+rVV10 too. Last, two in PBEsol began from the best structure of a nearby charge. That stage found no clearly lower state that is counted.", "Only its likeliest places and some random ones were calculated, so a lower one may have been missed.", "A guest that takes a host atom's site, and leaves that atom between the others, can count as this defect too, but the search often misses such forms. The values aren't compared with those of the two as separate defects, which may cost less.", "Only the nearest neighbours are listed, so longer bonds may be left out.", "Every value leaves out spin–orbit coupling, which in r²SCAN+rVV10 narrows the host's gap by 0.08 eV (7%). It is strong in the 5d shell of Au, so any level or spin that involves that shell is less sure.", "The host was relaxed with its symmetry kept. On a coarser k-mesh that both codes took, VASP's gap with the supercell's PAW files differs from our DFT code's in HSE06 by +0.019 eV (+1.3%), and in DD-RSH-CAM by +0.040 eV (+2.7%).", "DD-RSH-CAM's share of exact exchange comes from the electronic permittivity in r²SCAN, and wasn't made self-consistent. Fitted to the screening in the random-phase approximation on r²SCAN's bands, its inverse range is 1.36 Å⁻¹.", "The search can still miss a lower structure. In 91 settled defects of a random sample, twelve further random starting structures at each charge that they held lowered the least energy at some Fermi level by over 0.1 eV in 11, in r²SCAN's first supercell. The median of those falls was 0.4 eV (17% of the gap), and the largest 1.9 eV. Counting unstable charges too, 27 of 424 states fell by over 0.1 eV. This record's values include no such further random structures.", "To scale any error here, 0.1 eV is 6.7% of this crystal's gap in HSE06. The tests and other runs of ours that the methods' notes cite mostly used earlier builds of the programs."], "on r²SCAN+rVV10": ["Aligned by the mean electrostatic potential, HSE06's valence-band top lies 0.20 eV below r²SCAN+rVV10's, and its conduction-band bottom 0.18 eV above r²SCAN+rVV10's, whose gap is 1.12 eV with the supercell's settings. Unless it is said below, a deep level stays put while those edges move, so its depth changes by that edge's shift.", "With r²SCAN+rVV10, VASP also relaxed the states that are stable or nearly so in a larger supercell, of 114 atoms whose images lie 14.4 Å apart, and corrected them likewise. That changed their energies by +0.05 eV at +1, +0.03 eV at 0 and +0.01 eV at −1. In that cell they and the perfect crystal were last relaxed with four k-points in place of one, which by itself changed their energies by up to 0.02 eV. The results include those changes, while the structures and the relaxation that follows a capture are the first cell's. Any other charge takes the change of the nearest one that was repeated. Counting from the valence-band top, the first cell alone gave (+1/0) at 1.07 eV; (0/−1) at 1.22 eV.", "At a charge of +1, it has 4 Se at 2.32 to 2.52 Å. At a charge of 0, with one unpaired electron and 72% of the atoms' spin on one Au and six W, it has 6 Se at 2.63 Å. At a charge of −1, it has 6 Se at 2.65 Å.", "At a charge of 0 the defect can capture a hole from the valence-band top, which frees 1.05 eV. The atoms then rearrange, by 27.0 amu^½ Å in mass-weighted distance, and give 0.16 eV to phonons, so the emission peaks at 0.90 eV. An atom moves by 1.5 Å or more, even to the nearest copy of the final structure. Any error in HSE06's gap passes into these energies. So this capture's relaxation probably includes a step from one well to another, which one pair of parabolas doesn't describe, and no phonon energy, Huang–Rhys factor, barrier or width is given. This isn't the light of a transition within Au's own d or f shells, which wasn't calculated. In our tests of an earlier version of this method in GaN, emission peaks were 0.15 to 0.9 eV too low, or 4 to 26% of its gap.", "Each layer's mean position in its plane was held, since in a supercell one defect can make whole layers slide, as it couldn't in a large crystal. Where Au has a partly filled d or f shell, its levels are less sure, since r²SCAN misplaces such a shell.", "The charge 0 is stable by only 0.07 eV, which is within this method's error, so it may not be stable at all.", "The chemical potentials rest on energies at 0 K in r²SCAN+rVV10, by our DFT code, of the elements, the host and any competing phases, each relaxed within its symmetry and searched for lower magnetic states in small cells. Those phases were picked from lists of known and predicted crystals by earlier calculations and learned potentials' estimates, so one may have been missed. Unmeasured cells that seem to be only the host with a little of the guest weren't counted."], "on HSE06": ["Our DFT code then relaxed the perfect cell and three of the defect's structures in HSE06, on the same lattice but without dispersion forces. The perfect cell's atoms moved by up to 0.01 Å, which gained 0.03 eV, and the defect's structures were given the same moves beforehand. The valence-band top and the gap of 1.51 eV are HSE06's by our DFT code for the crystal's own cell, whose atoms were relaxed likewise, but on a k-mesh and with its symmetry kept. That widened the gap by 0.01 eV.", "At each structure's end our DFT code searched for a lower electronic state, with the net spin free. The atoms were held in that search, so it can miss a state that is lower only once they have moved. For the states that count it found none more than 0.03 eV lower.", "With r²SCAN+rVV10, VASP also relaxed the states that are stable or nearly so in a larger supercell, of 114 atoms whose images lie 14.4 Å apart, and corrected them likewise. That changed their energies by +0.05 eV at +1, +0.03 eV at 0 and +0.01 eV at −1. In that cell they and the perfect crystal were last relaxed with four k-points in place of one, which by itself changed their energies by up to 0.02 eV. HSE06 wasn't run in that cell, and its energies at those charges are given the same changes. Any other charge takes the change of the nearest one that was repeated.", "As the Fermi level rises through the gap, the defect's charge goes from +1 to 0, then −1. (+1/0) lies 1.18 eV above the valence-band top and 0.34 eV below the conduction-band bottom. (0/−1) lies 1.29 eV above the valence-band top and 0.22 eV below the conduction-band bottom.", "Counting from the valence-band top, the study from r²SCAN+rVV10's energies, in HSE06's gap of 1.50 eV on r²SCAN's structure, has (+1/0) at 1.05 eV; (0/−1) at 1.20 eV.", "At a charge of +1, it has 4 Se at 2.32 to 2.52 Å. At a charge of 0, with one unpaired electron and 61% of the atoms' spin on one Au and six W, it has 6 Se at 2.64 Å. At a charge of −1, it has 6 Se at 2.65 Å.", "The defect's own relaxation in HSE06 gained 0.01 eV at +1, 0.03 eV at 0 and 0.01 eV at −1.", "At a charge of 0 the defect can capture a hole from the valence-band top, which frees 1.18 eV. The atoms then rearrange, by 27.0 amu^½ Å in mass-weighted distance, and give 0.20 eV to phonons, so the emission peaks at 0.97 eV. An atom moves by 1.5 Å or more, even to the nearest copy of the final structure. Any error in HSE06's gap passes into these energies. So this capture's relaxation probably includes a step from one well to another, which one pair of parabolas doesn't describe, and no phonon energy, Huang–Rhys factor, barrier or width is given. This isn't the light of a transition within Au's own d or f shells, which wasn't calculated. This hybrid's light, as it's calculated here, wasn't checked against measurement.", "Each layer's mean position in its plane was held, since in a supercell one defect can make whole layers slide, as it couldn't in a large crystal. Where Au has a partly filled d or f shell, its levels are less sure, since its starting structures and spins come from semilocal functionals, and a hybrid too can misplace such a shell.", "The charge 0 is stable by only 0.06 eV, which is within this method's error, so it may not be stable at all."], "on DD-RSH-CAM": ["Our DFT code then relaxed the perfect cell and three of the defect's structures in DD-RSH-CAM, on the same lattice but without dispersion forces. The perfect cell's atoms moved by up to 0.01 Å, which gained 0.02 eV, and the defect's structures were given the same moves beforehand. The valence-band top and the gap of 1.51 eV are DD-RSH-CAM's by our DFT code for the crystal's own cell, whose atoms were relaxed likewise, but on a k-mesh and with its symmetry kept. That widened the gap by 0.01 eV. DD-RSH-CAM's share of exact exchange falls from 100% at short range to 8% at long range, which is the inverse of the crystal's electronic permittivity, and is half way between at 0.4 Å. Where a band edge is made of d levels whose shell isn't full, DD-RSH-CAM's gap can be far too wide: by 1 to 3 eV in the monoxides from MnO to NiO (Liu et al., 2020, J. Phys.: Condens. Matter 32, 015502). In our tests it is 0.7 eV too wide in TiO₂, whose shell is empty, and in LiCoO₂, whose cobalt has no moment, it is 6.5 eV where HSE06 gives 4.2.", "At each structure's end our DFT code searched for a lower electronic state, with the net spin free. The atoms were held in that search, so it can miss a state that is lower only once they have moved. For the states that count it found none more than 0.03 eV lower.", "With r²SCAN+rVV10, VASP also relaxed the states that are stable or nearly so in a larger supercell, of 114 atoms whose images lie 14.4 Å apart, and corrected them likewise. That changed their energies by +0.05 eV at +1, +0.03 eV at 0 and +0.01 eV at −1. In that cell they and the perfect crystal were last relaxed with four k-points in place of one, which by itself changed their energies by up to 0.02 eV. DD-RSH-CAM wasn't run in that cell, and its energies at those charges are given the same changes. Any other charge takes the change of the nearest one that was repeated.", "As the Fermi level rises through the gap, the defect's charge goes from +1 to 0, then −1. (+1/0) lies 1.07 eV above the valence-band top and 0.44 eV below the conduction-band bottom. (0/−1) lies 1.30 eV above the valence-band top and 0.21 eV below the conduction-band bottom.", "Counting from the valence-band top, the study from r²SCAN+rVV10's energies, in HSE06's gap of 1.5 eV, has (+1/0) at 1.05 eV; (0/−1) at 1.20 eV. That puts (+1/0) 0.45 eV and (0/−1) 0.31 eV below HSE06's conduction-band bottom.", "At a charge of +1, it has 4 Se at 2.33 to 2.53 Å. At a charge of 0, with one unpaired electron and 60% of the atoms' spin on one Au and six W, it has 6 Se at 2.65 Å. At a charge of −1, it has 6 Se at 2.65 Å.", "The defect's own relaxation in DD-RSH-CAM gained 0.01 eV at +1, 0.03 eV at 0 and 0.00 eV at −1.", "At a charge of 0 the defect can capture a hole from the valence-band top, which frees 1.07 eV. The atoms then rearrange, by 27.0 amu^½ Å in mass-weighted distance, and give 0.08 eV to phonons, so the emission peaks at 0.99 eV. An atom moves by 1.5 Å or more, even to the nearest copy of the final structure. They relax too little within the cell for the phonons' energy to be told from noise, but by a classical estimate the band is 0.15 eV wide at half its height at 300 K. As it came, that energy is 12 meV, for a Huang–Rhys factor of 6.9, which is only for information. Any error in DD-RSH-CAM's gap passes into these energies. One pair of parabolas doesn't describe so long a move, so the phonons' energy, the Huang–Rhys factor and the barrier can't be trusted. This isn't the light of a transition within Au's own d or f shells, which wasn't calculated. With so little relaxation the barrier can't be told from noise either. This hybrid's light, as it's calculated here, wasn't checked against measurement.", "Each layer's mean position in its plane was held, since in a supercell one defect can make whole layers slide, as it couldn't in a large crystal. Where Au has a partly filled d or f shell, its levels are less sure, since its starting structures and spins come from semilocal functionals, and a hybrid too can misplace such a shell.", "The charge 0 is stable by only 0.11 eV, which is within this method's error, so it may not be stable at all."]}, "run_times": ["HSE06 single point, with a search for lower states, in our DFT code (54 atoms): 301 s on 8 vCPUs (AMD EPYC).", "HSE06 relaxation, with a search for lower states, in our DFT code, 5 runs (54 to 55 atoms): 198 to 2,067 s each on 8 vCPUs (AMD EPYC, Intel Xeon).", "HSE06 band edges of the host in our DFT code (6 atoms): 7 s on 16 vCPUs (AMD EPYC).", "HSE06 relaxation of the host's own cell in our DFT code (6 atoms): 26 s on 8 vCPUs (Intel Xeon).", "HSE06 band edges of the host in our DFT code (6 atoms): 41 s on 8 vCPUs (Intel Xeon).", "DD-RSH-CAM single point, with a search for lower states, in our DFT code (54 atoms): 548 s on 8 vCPUs (AMD EPYC).", "DD-RSH-CAM relaxation, with a search for lower states, in our DFT code, 5 runs (54 to 55 atoms): 205 to 3,232 s each on 8 vCPUs (AMD EPYC, Intel Xeon).", "DD-RSH-CAM band edges of the host in our DFT code (6 atoms): 7 s on 16 vCPUs (AMD EPYC).", "DD-RSH-CAM relaxation of the host's own cell in our DFT code (6 atoms): 17 s on 8 vCPUs (Intel Xeon).", "DD-RSH-CAM band edges of the host in our DFT code (6 atoms): 17 s on 8 vCPUs (AMD EPYC).", "HSE06 single point, with a search for lower states, in our DFT code (55 atoms): 10 s on one H200.", "DD-RSH-CAM single point, with a search for lower states, in our DFT code (55 atoms): 15 s on one H200.", "HSE06 single point of a reference in our DFT code (1 atoms): 9 s on 8 vCPUs (AMD EPYC).", "r²SCAN+rVV10 single point, with a search for lower states, in our DFT code, 4 runs (54 to 55 atoms): 149 to 374 s each on 8 vCPUs (AMD EPYC, Intel Xeon).", "r²SCAN+rVV10 single point of a reference in our DFT code (1 atoms): 4 s on 8 vCPUs (AMD EPYC).", "G₀W₀ of the host in our DFT code (6 atoms): 12 s on 16 vCPUs (AMD EPYC).", "G₀W₀ of a doped supercell in our DFT code, 2 runs (55 atoms): 69 to 74 s each on 16 vCPUs (AMD EPYC)."]}